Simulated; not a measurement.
{"formula": "LiNbO3", "space_group": "R-3c", "property": "effective masses", "method": {"name": "r²SCAN without spin–orbit coupling or phonons, as the bare bands' conductivity masses, averaged over each edge's carriers at 300 K", "program": "The DFT code and BoltzTraP2 26.3.1", "known_error": "In our tests against HSE06 with spin–orbit coupling, r²SCAN's mean masses were 8% off for the electrons of 12 semiconductors and 13% off for the holes of nine, which were mostly too light."}, "notes": ["A carrier's mass is the harmonic mean over directions.", "The distance to the next band is the least at one k-point, among the states within 0.1 eV of the edge.", "Coordinates of k are in the reciprocal axes of the conventional cell.", "The remaining notes are on the crystal's structure and ground state.", "The gap in r²SCAN is typically 20 to 30% too narrow, by our tests."], "values": {"electron_mass_mₑ": 0.65, "electron_masses_by_direction_mₑ": {"in the ab plane": 0.76, "along c": 0.51}, "electron_density_of_states_mass_mₑ": 2.5, "effective_density_of_conduction_states_at_300_K_per_cm3": 1e+20, "conduction_bottom_at": "zone-boundary point k = (0, 0.5, 1)", "distance_to_the_next_conduction_band_eV": 0.0, "hole_mass_mₑ": 2.7, "hole_masses_by_direction_mₑ": {"in the ab plane": 2.8, "along c": 2.7}, "hole_density_of_states_mass_mₑ": 7.6, "effective_density_of_valence_states_at_300_K_per_cm3": 5.2e+20, "valence_top_at": "near k = (0.15, 0.15, 0)", "distance_to_the_next_valence_band_eV": 0.0}, "structure": {"cell": {"a": 5.185, "c": 13.689}, "sites": [["Li", "6a", 0, 0, 0.25], ["Nb", "6b", 0, 0, 0], ["O", "18e", 0.3785, 0, 0.25]], "relaxed_in": "r²SCAN", "starting_structure": "a calculated one from the Materials Project"}, "ground_state": {"method": "r²SCAN", "program": "dft", "energy_above_hull_meV_per_atom": 32, "magnetic_order": "none"}, "notes_on_the_results": {"notes": ["The remaining notes are on the crystal's structure and ground state.", "The crystal lies 32 meV per atom above another structure of this formula, a measured one (COD 2101175) in space group R3c."]}, "run_times": {"this_property": ["r²SCAN single point with band energies, 3 runs (10 atoms, 108 k-points): from 3 s (bands at 1 k-point) to 9 s (bands at 65 k-points) on 4 vCPUs, summing to 17 s.", "r²SCAN single point with band energies, 4 runs (10 atoms, 108 k-points): from 5 s (bands at 283 k-points) to 6 s (bands at 320 k-points) on 16 vCPUs, summing to 21 s.", "BoltzTraP2, band interpolation and Boltzmann transport (10 atoms, 10 bands, 635 irreducible k-points): 49 s on 4 vCPUs (Intel Xeon).", "Together these used 10 vCPU-minutes."]}}